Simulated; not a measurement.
{"series": "Guests put into the same voids of amorphous Ti₃₈B₂₅N₃₇, in which only the guest changes", "guest": "Na", "host": "amorphous Ti₃₈B₂₅N₃₇", "what": "One extra Na atom, put in turn into each cell's roomiest void and the roomiest that lies 4.5 Å or more from that, and the lowest way that was found out of the place in which it comes to rest. That can be the site of a host atom, which it has pushed away. These are single hops, often uphill or with neighbours moving too, and not a path across the film.", "method": "Plane-wave PAW DFT in our DFT code, in neutral cells at the host's own lattice, with a Gaussian smearing of 0.1 eV and no vibrational terms. r²SCAN relaxed the atoms to about 0.025 eV/Å, and ran climbing-image elastic bands to 0.06, at the one k-point (¼, ¼, ¼) and without the program's default test that a top has only one unstable direction. Its energies are single points with a search for lower electronic states, on a shifted 2×2×2 mesh, with a smooth cutoff centred on 510 eV, and are extrapolated to no smearing. PBEsol and RPBE have the same structures, scaled to the host's volume in that functional, with no relaxation or search of their own, so a very low barrier can come out negative. They start from r²SCAN's state, or for a foreign guest from V to Ni afresh, with a moment on it.", "search": "The learned potential PET-MAD-S 1.6 let the guest fall, up to six times, to any lower state that it found within 2 Å or behind a barrier under 0.3 eV. It then pulled it in up to 16 directions until it rested in a well 2 Å or more away, and relaxed up to six of those paths. r²SCAN ran up to four of the lowest. From r²SCAN's start, another learned potential then made bands to up to 32 points around the guest, and r²SCAN ran up to three of the lowest. Where r²SCAN met a lower start, both searches proposed again from there, for up to six rounds in all. r²SCAN's lowest band from the last start that moves the guest 1.8 Å or more is given, with any that ends in a well preferred.", "definitions": "The solution energy is the cell's with the guest, less the host's and that of an atom of the guest's element. Where the host relaxed to a lower state once the guest was taken out, that state is the reference (host_settled_by_eV). The barrier is the path's top over its start, and the top over the element is the sum of those two. Any settling of the glass along the path counts in its top and end. An element's reference is its crystal, relaxed in each functional: body-centred cubic Na. A rate is (kT/h) exp(−barrier/kT), with that prefactor assumed, for a guest that is already at the start. It ignores the hop back, and so is no rate of diffusion. Neighbours lie within 0.45 Å of the sum of the two covalent radii. Charges and volumes are Bader's, and are null where the program warned of unstable basins at or beside the guest, and for Be, whose charges proved erratic. Moments are Hirshfeld's, and in a host that is otherwise no magnet a small one on the cell alone may be an artefact. atoms_near lists those within 3.6 Å of the guest, by their x, y and z from it in Å. band is at the one k-point, and gives each image's distance of the guest from its start in Å, and its energy in eV. Of the other bands, an unfinished one was usually stopped as too high, so its top is no saddle, and one to no well ends under 0.05 eV below its top. band's_warnings are the program's own codes. estimated_change_at_a_relaxed_volume_eV comes from the pressures and the bulk modulus, and isn't included in any value.", "lab_check": "This missed its check. It rests on three loose measurements of Cu's activation energy, with a mark of 25% on average. The last probably includes the energy of solution, and our mean top over the element is 58% under it. We found no value that we could use for amorphous Ta–N, Ta–Si–N, Ti–Si–N, W–N or a carbide. In 32 scored cases in metallic glasses the same barrier was on average 53% off, and too low in all. So these single hops' barriers and rates shouldn't be taken for those of long-range diffusion. No solution energy was checked.", "known_errors": "Sites differ, so in nitrides and carbides a case's mean solution energy has a standard error of about 0.24 eV (34% of its typical size), and its mean barrier one of 0.23 eV (18%). In other hosts those are 0.16 eV (26%) and 0.18 eV (16%). A missed path leaves a barrier too high, and a missed site leaves a solution energy too high and usually its barrier too low. A settling of the glass that no run exposed counts as binding, and leaves a solution energy too low. The later rounds of the search lowered the first round's top by over 0.1 eV in 161 of 791 voids. In 5% of hops the motion across the top is chiefly the host's, so the barrier of the guest's own step may differ. In 15 cases, a search twice as hard from another seed moved 90 solution energies by a mean of 0.24 eV (31% of their mean size): 22 down and 14 up by over 0.1 eV, and at worst by 2.0. It moved 88 barriers by a mean of 0.29 eV (22% of their mean size): 22 down and 24 up by over 0.1 eV, and at worst by 2.5. It moved those 15 cases' mean barriers by a mean of 0.16 eV (12% of their mean size). Going from the one k-point to the mesh moved 1309 barriers of voids and vacancies by a mean of 0.05 eV (5% of their mean size), and a 3×3×3 mesh then moved 16 voids' barriers by a mean of 0.02 eV (1% of their mean size). VASP's r²SCAN, on the same structures, differed from 23 barriers by a mean of 0.005 eV (0.5% of their mean size). The test of a top's order left 13 voids' barriers unchanged, 12 of them in metallic glasses. Three more, in trial cells of nitrides, gave no comparison, as the repeat found a lower start. No larger cell was tried.", "the_host": {"cells": "3 periodic cells with no surface, chosen from four or five for a low energy and no strong Bragg peak, though so small a cell can be partly ordered or demixed. Learned potentials quenched them from the melt (NEP89, under 1 GPa, at about 7 and 8 K/ps; PET-MAD-S 1.6 at about 300 K/ps), with springs to keep hot anions from pairing. The learned PET-MAD-S 1.6 annealed each briefly and kept whichever of 400 or more local disturbances, swaps of unlike atoms among them, lowered it, and r²SCAN relaxed it to about zero stress. Such a glass can still settle further, and a deposited film can be more porous, less pure or crystalline.", "atoms_in_a_cell": {"B": 30, "N": 45, "Ti": 45}, "in_r²SCAN_without_spin": {"density_g_cm3": 4.27, "one_cell's_rough_bulk_modulus_GPa": 180, "states_at_the_Fermi_level_per_eV_and_atom": 0.31, "mean_Bader_charges_e": {"B": 0.27, "N": -1.88, "Ti": 1.7}}}, "over_the_voids": {"solution_energy_eV": {"count": 6, "r²SCAN's_range": [-0.36, 0.87], "r²SCAN's_standard_error": 0.18, "methods'_agreement_beyond_0.05_eV": {"on_each_member's_sign": {"agree": 6, "disagree": 0}, "on_each_pair's_order": {"agree": 11, "disagree": 3, "too_close_to_tell": 1}}}, "barrier_eV": {"count": 6, "r²SCAN's_range": [0.98, 4.41], "r²SCAN's_standard_error": 0.56, "methods'_agreement_beyond_0.05_eV": {"on_each_member's_sign": {"agree": 6, "disagree": 0}, "on_each_pair's_order": {"agree": 12, "disagree": 0, "too_close_to_tell": 3}}}, "top_over_the_element_eV": {"count": 6, "r²SCAN's_range": [0.62, 4.83], "r²SCAN's_standard_error": 0.63, "methods'_agreement_beyond_0.05_eV": {"on_each_member's_sign": {"agree": 6, "disagree": 0}, "on_each_pair's_order": {"agree": 15, "disagree": 0}}}}, "voids": [{"cell": 1, "solution_energy_eV": {"r²SCAN": 0.33, "PBEsol": 0.26, "RPBE": 0.71}, "barrier_eV": {"RPBE": 1.01}, "top_over_the_element_eV": {"r²SCAN": 1.45, "PBEsol": 1.37, "RPBE": 1.71}, "end_over_start_eV": {"r²SCAN": 1.05, "PBEsol": 1.02, "RPBE": 0.99}, "log10_of_the_hop's_rate_per_s": {"100 °C": {"r²SCAN": -2.1, "PBEsol": -2.0, "RPBE": -0.7, "spread": 1.4}, "400 °C": {"r²SCAN": 4.8, "PBEsol": 4.9, "RPBE": 5.6, "spread": 0.8}}, "in_r²SCAN": {"start's_distance_from_the_void_Å": 0.1, "at_the_start": {"neighbours": {"B": {"count": 1, "shortest_Å": 2.65, "mean_Å": 2.65}, "N": {"count": 5, "shortest_Å": 2.14, "mean_Å": 2.35}, "Ti": {"count": 11, "shortest_Å": 2.65, "mean_Å": 3.17}}, "charge_e": 0.81, "volume_Å³": 6.9, "moment_μB": 0.0}, "host_atoms_displaced_over_1_Å_at_the_start": {}, "rise_in_the_cell's_pressure_on_insertion_GPa": 0.74, "estimated_change_at_a_relaxed_volume_eV": {"solution_energy": -0.01, "barrier": -0.02}, "at_the_top": {"neighbours": {"B": {"count": 1, "shortest_Å": 2.6, "mean_Å": 2.6}, "N": {"count": 5, "shortest_Å": 2.15, "mean_Å": 2.36}, "Ti": {"count": 8, "shortest_Å": 2.57, "mean_Å": 2.94}}, "charge_e": 0.8, "volume_Å³": 7.0, "moment_μB": 0.0, "cell's_moment_μB": 0.5}, "moving_most_across_the_top": "the guest", "at_the_end": {"neighbours": {"B": {"count": 1, "shortest_Å": 2.35, "mean_Å": 2.35}, "N": {"count": 5, "shortest_Å": 2.13, "mean_Å": 2.28}, "Ti": {"count": 9, "shortest_Å": 2.64, "mean_Å": 2.96}}, "charge_e": 0.79, "volume_Å³": 6.5, "moment_μB": 0.0, "cell's_moment_μB": 0.5}, "jump_Å": 2.63, "neighbours_left_behind": 11, "other_atoms_that_moved_over_1_Å": [], "band": [[0.0, 0.0], [0.4, 0.24], [1.0, 0.77], [1.5, 1.07], [2.0, 1.14], [2.4, 1.1], [2.6, 1.07]], "other_bands'_tops_eV": ["1.14", "2.06 (unfinished)", "3.21 (unfinished)"], "moved_with_spin": false, "rise_in_the_cell's_pressure_from_start_to_top_GPa": 0.37}}, {"cell": 1, "doubts": ["Some of these results are doubtful; see the notes after them."], "solution_energy_eV": {"r²SCAN": -0.36, "PBEsol": -0.11, "RPBE": -0.22}, "barrier_eV": {"r²SCAN": 0.98, "PBEsol": 0.98, "RPBE": 0.99}, "top_over_the_element_eV": {"r²SCAN": 0.62, "PBEsol": 0.87, "RPBE": 0.77}, "end_over_start_eV": {"r²SCAN": 0.48, "PBEsol": 0.38, "RPBE": 0.47}, "log10_of_the_hop's_rate_per_s": {"100 °C": {"r²SCAN": -0.3, "PBEsol": -0.4, "RPBE": -0.5, "spread": 0.2}, "400 °C": {"r²SCAN": 5.8, "PBEsol": 5.8, "RPBE": 5.7, "spread": 0.1}}, "in_r²SCAN": {"start's_distance_from_the_void_Å": 3.0, "at_the_start": {"neighbours": {"B": {"count": 3, "shortest_Å": 2.47, "mean_Å": 2.65}, "N": {"count": 4, "shortest_Å": 2.27, "mean_Å": 2.43}, "Ti": {"count": 7, "shortest_Å": 2.82, "mean_Å": 3.2}}, "charge_e": 0.83, "volume_Å³": 8.0, "moment_μB": 0.0, "cell's_moment_μB": 0.5}, "host_atoms_displaced_over_1_Å_at_the_start": {"Ti": 1}, "rise_in_the_cell's_pressure_on_insertion_GPa": 3.01, "estimated_change_at_a_relaxed_volume_eV": {"solution_energy": -0.2, "barrier": 0.08}, "at_the_top": {"neighbours": {"B": {"count": 3, "shortest_Å": 2.52, "mean_Å": 2.68}, "N": {"count": 4, "shortest_Å": 2.33, "mean_Å": 2.49}, "Ti": {"count": 7, "shortest_Å": 3.0, "mean_Å": 3.26}}, "charge_e": 0.83, "volume_Å³": 8.1, "moment_μB": 0.0}, "moving_most_across_the_top": "Ti, 3.0 Å from the guest", "at_the_end": {"neighbours": {"B": {"count": 3, "shortest_Å": 2.49, "mean_Å": 2.77}, "N": {"count": 3, "shortest_Å": 2.27, "mean_Å": 2.39}, "Ti": {"count": 8, "shortest_Å": 2.86, "mean_Å": 3.21}}, "charge_e": 0.81, "volume_Å³": 8.2, "moment_μB": 0.0}, "jump_Å": 2.41, "neighbours_left_behind": 9, "other_atoms_that_moved_over_1_Å": ["Ti 2.6"], "band": [[0.0, 0.0], [0.1, 0.04], [0.1, 0.29], [0.2, 0.56], [0.2, 1.04], [0.3, 0.85], [0.3, 0.71], [0.4, 0.4], [0.8, 0.37], [1.7, 0.5], [2.4, 0.4]], "band's_warnings": ["neb_end_point"], "other_bands'_tops_eV": ["1.55 (unfinished)"], "moved_with_spin": false, "rise_in_the_cell's_pressure_from_start_to_top_GPa": -0.64}, "notes_on_the_results": {"doubts": ["The motion across the top is chiefly that of other atoms, so the barrier of the hopping atom's own step may differ."]}}, {"cell": 2, "doubts": ["Some of these results are doubtful; see the notes after them."], "solution_energy_eV": {"PBEsol": 0.7, "RPBE": 1.02}, "barrier_eV": {"PBEsol": 1.22, "RPBE": 0.99}, "top_over_the_element_eV": {"PBEsol": 1.93, "RPBE": 2.01}, "end_over_start_eV": {"PBEsol": 1.19, "RPBE": 0.88}, "log10_of_the_hop's_rate_per_s": {"100 °C": {"r²SCAN": -2.1, "PBEsol": -3.6, "RPBE": -0.4, "spread": 3.2}, "400 °C": {"r²SCAN": 4.8, "PBEsol": 4.0, "RPBE": 5.8, "spread": 1.8}}, "in_r²SCAN": {"start's_distance_from_the_void_Å": 0.1, "at_the_start": {"neighbours": {"B": {"count": 2, "shortest_Å": 2.74, "mean_Å": 2.74}, "N": {"count": 6, "shortest_Å": 2.2, "mean_Å": 2.48}, "Ti": {"count": 10, "shortest_Å": 2.69, "mean_Å": 3.05}}, "charge_e": 0.81, "volume_Å³": 6.9, "moment_μB": 0.0}, "host_atoms_displaced_over_1_Å_at_the_start": {}, "rise_in_the_cell's_pressure_on_insertion_GPa": 1.41, "estimated_change_at_a_relaxed_volume_eV": {"solution_energy": -0.04, "barrier": -0.04}, "at_the_top": {"neighbours": {"B": {"count": 2, "shortest_Å": 2.77, "mean_Å": 2.84}, "N": {"count": 6, "shortest_Å": 2.24, "mean_Å": 2.49}, "Ti": {"count": 9, "shortest_Å": 2.66, "mean_Å": 3.03}}, "charge_e": 0.81, "volume_Å³": 7.0, "moment_μB": 0.0}, "moving_most_across_the_top": "Ti, 3.4 Å from the guest", "at_the_end": {"neighbours": {"B": {"count": 1, "shortest_Å": 2.46, "mean_Å": 2.46}, "N": {"count": 6, "shortest_Å": 2.08, "mean_Å": 2.28}, "Ti": {"count": 9, "shortest_Å": 2.39, "mean_Å": 3.07}}, "charge_e": 0.81, "volume_Å³": 6.2, "moment_μB": 0.0}, "jump_Å": 2.51, "neighbours_left_behind": 10, "other_atoms_that_moved_over_1_Å": ["Ti 2.0"], "band": [[0.0, 0.0], [0.0, -0.03], [0.1, 0.19], [0.2, 1.19], [0.4, 0.51], [1.5, 1.01], [2.5, 0.99]], "band's_warnings": ["neb_end_point"], "other_bands'_tops_eV": ["2.44", "2.45 (unfinished)", "2.62 (unfinished)", "2.95 (unfinished)", "3.57 (unfinished)"], "moved_with_spin": false, "rise_in_the_cell's_pressure_from_start_to_top_GPa": 0.59}, "notes_on_the_results": {"doubts": ["The motion across the top is chiefly that of other atoms, so the barrier of the hopping atom's own step may differ."]}}, {"cell": 2, "solution_energy_eV": {"r²SCAN": 0.42, "PBEsol": 0.46, "RPBE": 0.41}, "barrier_eV": {"r²SCAN": 4.41, "PBEsol": 4.44, "RPBE": 4.15}, "top_over_the_element_eV": {"r²SCAN": 4.83, "PBEsol": 4.9, "RPBE": 4.55}, "end_over_start_eV": {"r²SCAN": 3.75, "PBEsol": 3.74, "RPBE": 3.66}, "log10_of_the_hop's_rate_per_s": {"100 °C": {"r²SCAN": -46.7, "PBEsol": -47.1, "RPBE": -43.1, "spread": 4.0}, "400 °C": {"r²SCAN": -19.9, "PBEsol": -20.1, "RPBE": -17.9, "spread": 2.2}}, "in_r²SCAN": {"start's_distance_from_the_void_Å": 0.9, "at_the_start": {"neighbours": {"B": {"count": 3, "shortest_Å": 2.55, "mean_Å": 2.79}, "N": {"count": 5, "shortest_Å": 2.2, "mean_Å": 2.39}, "Ti": {"count": 9, "shortest_Å": 3.08, "mean_Å": 3.33}}, "charge_e": 0.84, "volume_Å³": 7.5, "moment_μB": 0.0}, "host_atoms_displaced_over_1_Å_at_the_start": {"Ti": 1}, "rise_in_the_cell's_pressure_on_insertion_GPa": 3.65, "estimated_change_at_a_relaxed_volume_eV": {"solution_energy": -0.28, "barrier": -0.23}, "at_the_top": {"neighbours": {"B": {"count": 1, "shortest_Å": 2.76, "mean_Å": 2.76}, "N": {"count": 4, "shortest_Å": 2.06, "mean_Å": 2.28}, "Ti": {"count": 5, "shortest_Å": 2.35, "mean_Å": 2.67}}, "charge_e": 0.79, "volume_Å³": 6.8, "moment_μB": 0.0}, "moving_most_across_the_top": "the guest", "at_the_end": {"neighbours": {"B": {"count": 3, "shortest_Å": 2.38, "mean_Å": 2.52}, "N": {"count": 4, "shortest_Å": 2.11, "mean_Å": 2.3}, "Ti": {"count": 7, "shortest_Å": 2.31, "mean_Å": 2.95}}, "charge_e": 0.8, "volume_Å³": 6.4, "moment_μB": 0.0}, "jump_Å": 3.18, "neighbours_left_behind": 11, "other_atoms_that_moved_over_1_Å": ["B 2.1", "Ti 1.7", "N 1.3"], "band": [[0.0, 0.0], [0.1, 0.15], [0.2, 0.58], [0.3, 2.02], [0.5, 2.32], [0.6, 1.82], [0.7, 2.29], [1.4, 3.56], [2.2, 4.47], [2.8, 4.06], [3.2, 3.81]], "moved_with_spin": false, "rise_in_the_cell's_pressure_from_start_to_top_GPa": 1.28}}, {"cell": 3, "solution_energy_eV": {"r²SCAN": 0.7, "PBEsol": 0.82, "RPBE": 1.07}, "barrier_eV": {"r²SCAN": 1.62, "PBEsol": 1.31, "RPBE": 1.46}, "top_over_the_element_eV": {"r²SCAN": 2.32, "PBEsol": 2.12, "RPBE": 2.53}, "end_over_start_eV": {"r²SCAN": 1.32, "PBEsol": 1.0, "RPBE": 1.12}, "log10_of_the_hop's_rate_per_s": {"100 °C": {"r²SCAN": -9.0, "PBEsol": -4.8, "RPBE": -6.8, "spread": 4.2}, "400 °C": {"r²SCAN": 1.0, "PBEsol": 3.4, "RPBE": 2.2, "spread": 2.4}}, "in_r²SCAN": {"start's_distance_from_the_void_Å": 0.2, "at_the_start": {"neighbours": {"B": {"count": 4, "shortest_Å": 2.37, "mean_Å": 2.4}, "N": {"count": 4, "shortest_Å": 2.11, "mean_Å": 2.19}, "Ti": {"count": 7, "shortest_Å": 2.76, "mean_Å": 2.89}}, "charge_e": 0.8, "volume_Å³": 5.9, "moment_μB": 0.0}, "host_atoms_displaced_over_1_Å_at_the_start": {}, "rise_in_the_cell's_pressure_on_insertion_GPa": 1.65, "estimated_change_at_a_relaxed_volume_eV": {"solution_energy": -0.06, "barrier": -0.03}, "at_the_top": {"neighbours": {"B": {"count": 2, "shortest_Å": 2.23, "mean_Å": 2.29}, "N": {"count": 4, "shortest_Å": 2.19, "mean_Å": 2.34}, "Ti": {"count": 6, "shortest_Å": 2.53, "mean_Å": 2.94}}, "charge_e": 0.8, "volume_Å³": 6.9, "moment_μB": 0.0, "atoms_near": "N -1.35 0.84 1.50; B 1.17 1.43 -1.24; N 1.29 1.94 0.10; B -0.98 -0.56 2.06; N -0.08 -2.23 -0.79; N 2.04 -1.33 0.46; Ti 1.70 -1.20 -1.45; Ti 0.36 -2.47 1.21; Ti -2.79 -0.18 0.46; Ti -0.39 2.74 0.88; N -1.80 -1.78 1.55; B 0.57 -0.80 2.88; B -0.21 2.58 -1.68; N -2.72 -0.86 -1.38; Ti 0.46 0.80 -3.15; Ti -1.94 -2.63 -0.58"}, "moving_most_across_the_top": "the guest", "at_the_end": {"neighbours": {"B": {"count": 3, "shortest_Å": 2.33, "mean_Å": 2.6}, "N": {"count": 3, "shortest_Å": 2.33, "mean_Å": 2.34}, "Ti": {"count": 9, "shortest_Å": 2.54, "mean_Å": 3.08}}, "charge_e": 0.79, "volume_Å³": 7.0, "moment_μB": 0.0}, "jump_Å": 2.73, "neighbours_left_behind": 8, "other_atoms_that_moved_over_1_Å": ["Ti 2.3"], "band": [[0.0, 0.0], [0.1, 0.37], [0.1, 0.51], [0.1, 1.08], [0.3, 1.28], [1.6, 1.65], [2.7, 1.32]], "other_bands'_tops_eV": ["1.81", "2.40 (unfinished)", "3.44 (unfinished)"], "moved_with_spin": false, "rise_in_the_cell's_pressure_from_start_to_top_GPa": 0.37}}, {"cell": 3, "solution_energy_eV": {"r²SCAN": 0.87, "PBEsol": 0.91, "RPBE": 0.9}, "barrier_eV": {"r²SCAN": 2.83, "PBEsol": 2.75, "RPBE": 2.71}, "top_over_the_element_eV": {"r²SCAN": 3.7, "PBEsol": 3.67, "RPBE": 3.61}, "end_over_start_eV": {"r²SCAN": 2.33, "PBEsol": 2.3, "RPBE": 2.06}, "log10_of_the_hop's_rate_per_s": {"100 °C": {"r²SCAN": -25.3, "PBEsol": -24.3, "RPBE": -23.7, "spread": 1.6}, "400 °C": {"r²SCAN": -8.1, "PBEsol": -7.5, "RPBE": -7.1, "spread": 1.0}}, "in_r²SCAN": {"start's_distance_from_the_void_Å": 1.2, "at_the_start": {"neighbours": {"B": {"count": 3, "shortest_Å": 2.59, "mean_Å": 2.7}, "N": {"count": 4, "shortest_Å": 2.19, "mean_Å": 2.35}, "Ti": {"count": 7, "shortest_Å": 3.14, "mean_Å": 3.33}}, "charge_e": 0.85, "volume_Å³": 7.8, "moment_μB": 0.0, "cell's_moment_μB": 0.6}, "host_atoms_displaced_over_1_Å_at_the_start": {"N": 3, "Ti": 2}, "rise_in_the_cell's_pressure_on_insertion_GPa": 2.32, "estimated_change_at_a_relaxed_volume_eV": {"solution_energy": -0.12, "barrier": -0.01}, "at_the_top": {"neighbours": {"B": {"count": 2, "shortest_Å": 2.4, "mean_Å": 2.43}, "N": {"count": 5, "shortest_Å": 2.02, "mean_Å": 2.32}, "Ti": {"count": 8, "shortest_Å": 2.48, "mean_Å": 3.11}}, "charge_e": 0.81, "volume_Å³": 6.5, "moment_μB": 0.0, "cell's_moment_μB": 0.5}, "moving_most_across_the_top": "the guest", "at_the_end": {"neighbours": {"B": {"count": 2, "shortest_Å": 2.29, "mean_Å": 2.37}, "N": {"count": 4, "shortest_Å": 2.24, "mean_Å": 2.32}, "Ti": {"count": 8, "shortest_Å": 2.55, "mean_Å": 2.99}}, "charge_e": 0.79, "volume_Å³": 6.9, "moment_μB": 0.0}, "jump_Å": 3.91, "neighbours_left_behind": 11, "other_atoms_that_moved_over_1_Å": ["Ti 1.6", "Ti 1.3", "Ti 1.1"], "band": [[0.0, 0.0], [0.2, 0.45], [0.3, 0.55], [0.4, 0.67], [0.5, 1.02], [0.3, 1.24], [1.0, 1.39], [1.6, 2.22], [2.5, 2.77], [3.7, 2.4], [3.9, 2.34]], "other_bands'_tops_eV": ["2.77", "2.79", "4.18 (unfinished)", "6.49 (unfinished)"], "moved_with_spin": false, "rise_in_the_cell's_pressure_from_start_to_top_GPa": 0.08}}], "run_times": ["a search for paths on the learned potential PET-MAD-S 1.6 (121 atoms): 4,567 s on 16 vCPUs (Intel Xeon).", "r²SCAN relaxations and elastic bands in our DFT code, for a guest in a void, 11 runs (121 atoms): 23 to 128 s each on one H100.", "searches for saddles and their ends with a learned potential, and not DFT, 6 runs (121 atoms): 9 to 100 s each on one shared H100.", "searches for lower electronic states, and single points in r²SCAN, PBEsol and RPBE, in our DFT code, 7 runs (120 to 121 atoms): 36 to 112 s each on one H100.", "a search for paths on the learned potential PET-MAD-S 1.6 (121 atoms): 3,100 s on 4 vCPUs (AMD EPYC).", "r²SCAN relaxation of an element's crystal in our DFT code (1 atoms): 8 s on 8 vCPUs (AMD EPYC).", "PBEsol relaxation of an element's crystal in our DFT code (1 atoms): 6 s on 8 vCPUs (AMD EPYC).", "RPBE relaxation of an element's crystal in our DFT code (1 atoms): 7 s on 8 vCPUs (AMD EPYC).", "searches for lower electronic states, and single points in r²SCAN, PBEsol and RPBE, in our DFT code, 2 runs (120 atoms): 26 to 29 s each on one H200."]}